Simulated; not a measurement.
{"formula": "Ba2Zr3S8", "space_group": "C2/m", "property": "band gap", "method": {"name": "HSE06, without phonons or spin–orbit coupling, but for the values that name the coupling", "program": "dft", "known_error": "In our tests on 150 semiconductors to which it gave 1 to 4 eV, HSE06 missed the measured gap by 0.3 eV on average, and was up to about 1 eV too narrow in ionic ones."}, "notes": ["HSE06's band edges were sought on its k-mesh, at points where the ground state's bands lie at or near their edges, and where its own levels pointed to a narrower gap. So a place that symmetry doesn't fix is usually taken from those bands, and is only rough.", "Coordinates of k are in the reciprocal axes of the conventional cell."], "values": {"band_gap_eV": 2.38, "gap_type": "indirect", "valence_top_at": "zone-boundary point k = (0.5, 0.5, −0.5)", "conduction_bottom_at": "near k = (0.04, 0.14, 0.48)", "least_direct_gap_eV": 2.52, "least_direct_gap_at": "Γ", "band_gap_with_spin_orbit_eV": 2.37}, "structure": {"cell": {"a": 14.863, "b": 7.653, "c": 6.583, "beta": 108.23}, "sites": [["Ba", "4i", 0.2637, 0, 0.8281], ["Zr", "2a", 0, 0, 0], ["Zr", "4h", 0, 0.2618, 0.5], ["S", "4i", 0.0994, 0, 0.3977], ["S", "4i", 0.39, 0, 0.5337], ["S", "8j", 0.1001, 0.2308, 0.8928]], "relaxed_in": "r²SCAN+rVV10", "starting_structure": "a calculated one from the Alexandria database"}, "ground_state": {"method": "r²SCAN+rVV10", "program": "dft", "energy_above_hull_meV_per_atom": 52, "band_gap_eV": 1.81, "magnetic_order": "none"}, "notes_on_the_results": {"notes": ["The gap with spin–orbit coupling is HSE06's, less the 0.01 eV that the coupling takes from the gap in r²SCAN on this structure."]}, "run_times": {"this_property": ["HSE06 single point with band energies (13 atoms, 30 k-points, bands at 8 k-points): 28 s on 16 vCPUs (AMD EPYC).", "r²SCAN single point, 2 runs (13 atoms): 9 s (30 k-points) and 15 s (120 k-points) on 4 vCPUs (AMD EPYC).", "r²SCAN single point with band energies, 2 runs (13 atoms, 30 k-points): 8 s (bands at 62 k-points) and 9 s (bands at 42 k-points) on 16 vCPUs (AMD EPYC).", "r²SCAN single point with band energies (13 atoms, 30 k-points, bands at 15 k-points): 10 s on 4 vCPUs (AMD EPYC).", "r²SCAN+SOC single point with band energies (13 atoms, 30 k-points, with a search for the band edges over many further k-points): 20 s on 16 vCPUs (AMD EPYC).", "Together these used 20 vCPU-minutes.", "Of these, the runs added for a study of the band edges with spin–orbit coupling (methods run: r²SCAN, r²SCAN+SOC) used 12 vCPU-minutes.", "A calculation may also rest on runs that weren't added for it."]}}